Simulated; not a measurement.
{"formula": "TlSiF5", "space_group": "Imm2", "property": "orbital make-up of the electronic states", "method": {"name": "r²SCAN, with Löwdin's projections of the states", "program": "our DFT code", "known_error": "In our tests on 61 crystals, our DFT code and VASP agreed within 0.05 eV on a centre and 1 point on a share nine times in ten, but another choice of orbitals often changes a share by 10 to 60% of itself, and typically moves a centre by 0.1 eV, or by 0.3 for an early metal's d and 0.7 for a metal's p."}, "notes": ["Our DFT code projects the states on free atoms' orbitals, made orthogonal by Löwdin's method, and our own script averages over energy, so counts and shares are approximate.", "A shell's centre is the mean energy of the middle 80% of its filled states, over all its element's atoms, and its marks are the means around their 10% and 90% points. Its count includes its share of the bonds, so a formally empty shell has one too.", "What a shell has below the lowest energy that is counted, as in the 2s bands of N, O and F, is left out, so its count can be short.", "Energies are from the valence-band top, and states are counted down to −12 eV, or −17 for Tl 6s. A shell may have gaps between its marks, so its centre is a mean and needn't be a level. Weight in a distant band can pull a mark far out, and the centre too.", "The shares of the highest filled and the lowest empty state are means over any states that are degenerate with them. Those within 0.3 eV can differ, since a flatter band nearby can outweigh that state.", "The rest of the states lies in shells that aren't named, such as most elements' outer s, or in no orbital, as between the atoms.", "These states are calculated without spin–orbit coupling, which would split Tl 6p.", "The remaining notes are on the crystal's structure and ground state.", "Without spin–orbit coupling, the gap in r²SCAN of a halide of Tl or Pb is typically about 10% too narrow.", "With spin–orbit coupling a gap in r²SCAN is usually too narrow, so it needn't be nearer the real one than the gap without."], "structure": {"cell": {"a": 6.275, "b": 8.408, "c": 4.895}, "sites": [["Tl", "2a", 0, 0, 0], ["Si", "2b", 0, 0.5, 0.0177], ["F", "2b", 0, 0.5, 0.3475], ["F", "4c", 0.2329, 0, 0.5145], ["F", "4d", 0, 0.3306, 0.8613]], "relaxed_in": "r²SCAN", "starting_structure": "a calculated one from the Alexandria database"}, "values": {"filled_shells": {"Tl 6s": {"electrons_per_atom": 2.0, "centre_eV": -1.11, "lower_mark_eV": -4.0, "upper_mark_eV": -0.1}, "Tl 6p": {"electrons_per_atom": 0.3, "centre_eV": -3.3, "lower_mark_eV": -5.6, "upper_mark_eV": -1.6}, "Si 3p": {"electrons_per_atom": 0.7, "centre_eV": -4.82, "lower_mark_eV": -5.2, "upper_mark_eV": -3.2}, "F 2p": {"electrons_per_atom": 5.6, "centre_eV": -3.17, "lower_mark_eV": -5.5, "upper_mark_eV": -1.4}}, "shares_within_0.3_eV_of_the_valence_band_top_percent": {"Tl 6s": 63, "F 2p": 35, "Tl 6p": 1, "the rest": 1}, "shares_within_0.3_eV_of_the_conduction_band_bottom_percent": {"Tl 6p": 86, "F 2p": 3, "the rest": 11}, "shares_of_the_highest_filled_state_percent": {"Tl 6s": 62, "F 2p": 37, "the rest": 1}, "shares_of_the_lowest_empty_state_percent": {"Tl 6p": 87, "F 2p": 2, "the rest": 11}}, "ground_state": {"method": "r²SCAN", "program": "our DFT code", "energy_above_hull_meV_per_atom": 38, "magnetic_order": "none"}, "run_times": {"this_property": ["Our DFT code, r²SCAN single point with density of states (7 atoms, 7×7×7 k-mesh, 14×14×14 k-mesh for the density of states): 28 s on 16 vCPUs (Intel Xeon)."]}}